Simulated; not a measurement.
{"formula": "Ba2YSbO6", "space_group": "Fm-3m", "property": "point defect", "of": {"defect": "Eu on Y's site"}, "method": {"name": "r²SCAN supercell at one k-point, searched from several starting structures in PBEsol, corrected for its size, and set against HSE06's band edges", "program": "VASP 6.6.1, with our DFT code for the band edges and the permittivity, and pydefect 0.10.1 for the correction", "known_error": "Levels of a 4f shell weren't checked against measurement, but in r²SCAN Eu's lay 1.1 and 2.9 eV nearer the valence band, in two crystals, than an empirical model of spectra puts them; formation energies were 0.5 eV off for Schottky and Frenkel pairs, nearly all in halides, and a like calculation of neutral oxygen vacancies was 0.8 eV off."}, "notes": ["Each charge's spin was set by Hund's rule. An electron that might trap itself beside it wasn't sought. Only the nearest neighbours are listed, so longer bonds may be left out.", "The remaining notes are on the crystal's structure and ground state.", "The gap in r²SCAN is typically 20 to 30% too narrow, by our tests."], "caution": "Some of these results are doubtful; see the notes after them.", "values": {"stable_charges": null, "transition_levels": null, "formation_energy_with_fermi_level_at_valence_band_top_eV": null, "formation_energy_with_fermi_level_in_mid_gap_eV": null}, "structure": {"cell": {"a": 8.434}, "sites": [["Ba", "8c", 0.25, 0.25, 0.25], ["Y", "4a", 0, 0, 0], ["Sb", "4b", 0.5, 0.5, 0.5], ["O", "24e", 0.2639, 0, 0]], "relaxed_in": "r²SCAN", "starting_structure": "a calculated one from the Materials Project"}, "ground_state": {"method": "r²SCAN", "program": "our DFT code", "energy_above_hull_meV_per_atom": 0, "magnetic_order": "none"}, "notes_on_the_results": {"notes": ["Charges from +2 to −4 were calculated, in a supercell of 60 atoms whose images lie 10.3 Å apart. There, at one mean-value k-point, away from Γ, VASP relaxed 20 defect structures with PBEsol, and then, with r²SCAN, the best at each charge that the defect held. A relaxation stops, often at its first step in the second functional, once it is predicted to gain under 4 meV more in the first or 8 meV in the second, and that gain is counted. One that runs out of steps may have up to 50 meV left. The size correction (after Kumagai and Oba) uses a static permittivity of 22.", "The band edges are HSE06's, by our DFT code, 5.7 eV apart. Aligned by the mean electrostatic potential, HSE06's valence-band top lies 0.79 eV below r²SCAN's, and its conduction-band bottom 0.27 eV above r²SCAN's, whose gap is 4.67 eV with the supercell's settings. These values leave out spin–orbit coupling, which hardly changes the ground state's gap. Unless it is said below, a deep level stays put while those edges move, so its depth changes by that edge's shift.", "The defect's levels aren't settled, since at a charge of −3 and −4 the whole cell rearranged. Started from the same rearrangement, the perfect supercell gains nothing that matters in PBEsol, so the rearrangement is the defect's own, and reaches too far for this cell.", "The study goes on without counting those runs of the defect, so none of the numbers below is settled. That leaves no calculated state at a charge of −3 and −4, though one there may be stable. It may lie far lower, so any formation energy below may be far too high, and any charge beyond those that were calculated is a guess. As the Fermi level rises through the gap, the defect's charge goes from +1 to 0, then −1, then −2. (+1/0) lies 0.82 eV above the valence-band top and 4.90 eV below the conduction-band bottom. (0/−1) lies 3.92 eV above the valence-band top and 1.80 eV below the conduction-band bottom. (−1/−2) lies 5.60 eV above the valence-band top and 0.12 eV below the conduction-band bottom.", "At a charge of 0, with six unpaired electrons and 98% of the atoms' spin on one Eu, it has 6 O at 2.26 Å, where Y had 6 O at 2.23 Å. At a charge of −1, with seven unpaired electrons and 97% of the atoms' spin on one Eu, it has 6 O at 2.31 Å, where Y had 6 O at 2.23 Å. At a charge of +1, with five unpaired electrons and 86% of the atoms' spin on one Eu, it has 6 O at 2.23 Å, where Y had 6 O at 2.23 Å. At a charge of −2, with eight unpaired electrons and 84% of the atoms' spin on one Eu, it has 6 O at 2.26 to 2.32 Å, where Y had 6 O at 2.23 Å.", "Formation energy, not settled: −0.03 eV with the Fermi level in mid-gap (−0.85 eV at the valence-band top and −1.95 eV at the conduction-band bottom), under the conditions of growth that favour the defect most, with chemical potentials, counted from the elements at 0 K, of −6.25 eV for Eu and −8.35 eV for Y, in equilibrium with solid Ba₂EuSbO₆ from the Materials Project. Where the energy is below zero, the defect would form until it had moved the Fermi level.", "At a charge of −1 the defect can capture a hole from the valence-band top, which frees 3.92 eV. Its luminescence isn't settled, since its levels aren't, so these numbers are only for information. The atoms then move, by 1.9 amu^½ Å in mass-weighted distance, and give 0.76 eV to phonons, so the emission peaks at 3.16 eV. Of that relaxation, 0.39 eV is the correction for the cell's size, mostly for the ions' polarisation beyond it. The motion and its forces are only those within the cell. By the forces that set off that motion, the phonons' mean energy is 76 meV, and so the Huang–Rhys factor is 10. That makes the band 0.57 eV wide at half its height in the cold, and 0.60 eV at 300 K. The two states' parabolas cross 3.3 eV up, which is the classical barrier to capture without light. Any error in HSE06's gap passes into these energies.", "At a charge of −3 and −4 at least one starting structure didn't settle, or rearranged the whole cell, and is left out. Where Eu has a partly filled d or f shell, its levels are less sure, since r²SCAN misplaces such a shell. Spin–orbit coupling is left out, though it is strong in the f shell of Eu. That near the conduction-band bottom, and at so high a charge, (−1/−2) may not lie in the gap at all, given the error of the correction for the cell's size.", "These further numbers aren't settled. States at a charge of −3 and −4 aren't counted, since the whole cell rearranged. If they are counted, then by r²SCAN's own states, at +1, 0, −1, −2, −3 and −4, (−1/−3) lies 0.73 eV below the conduction-band bottom, and (−3/−4) lies 0.20 eV below the conduction-band bottom."]}, "run_times": {"this_property": ["Our DFT code, HSE06 single point with band energies (10 atoms, 4×4×4 k-mesh, bands at 1 k-point): 16 s on 16 vCPUs (AMD EPYC).", "Our DFT code, r²SCAN single point with band energies (10 atoms, 5×5×5 k-mesh, bands at 4 k-points): 8 s on 4 vCPUs (Intel Xeon).", "Our DFT code, r²SCAN DFPT Γ-point phonons, permittivity and Born charges with their ground state (10 atoms, 4×4×4 k-mesh, further k-points of its own for the field's response): 40 s on 4 vCPUs (AMD EPYC).", "pydefect, finite-size charge corrections, 25 runs: 2 to 3 s each on 4 vCPUs, summing to 57 s.", "Its runs, timed or not, include those on the perfect crystal, and any on an element, but not those behind its hull of competing phases."]}}